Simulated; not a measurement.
{"series": "Se on Si in 4H-SiC", "what_changes": "the dopant's concentration, and with it the shape of its ordered array", "about": "These values are gathered from the members' own records, and the series may have further members that aren't given here. A pair of members is compared in the methods that have both. The methods disagree on it if two put it in opposite orders, each by more than any stated margin, and it's otherwise too close to tell if one is within that margin. Signs are counted likewise. A percentage is null where the mean size is within the margin. Agreement between methods doesn't show that they're right.", "quantities": [{"quantity": "free electrons for each dopant, with holes negative", "methods_and_checks": ["Plane-wave PAW calculations in VASP 6.6.1 (our patched build) of ordered supercells with the undoped lattice, on r²SCAN's structures (with rVV10 in a layered host), with no spin–orbit coupling. Our own script unfolds their bands onto the host's."], "members": [{"member": "1.56% of the Si sites (7.6×10²⁰ cm⁻³)", "note": "It takes the site Si 2a, beside 4 C (quasi-cubic). Another site or form lies close, and the other methods might prefer it. In HSE06, r²SCAN, TASK and LAK other states lie between the host's edges, so the cell's own gap is narrower.", "HSE06": 0.0, "r²SCAN": 0.0, "TASK": 0.0, "LAK": 0.0}, {"member": "2.78% of the Si sites (1.3×10²¹ cm⁻³)", "note": "It takes the site Si 2a, beside 4 C (quasi-cubic). Another site or form lies close, and the other methods might prefer it. In HSE06, r²SCAN, TASK and LAK other states lie between the host's edges, so the cell's own gap is narrower.", "HSE06": 0.0, "r²SCAN": 0.0, "TASK": 0.0, "LAK": 0.0}, {"member": "6.25% of the Si sites (3.0×10²¹ cm⁻³)", "note": "It takes the site Si 2a, beside 4 C (quasi-cubic). It lowers its site's symmetry to the point group m. Another site or form lies close, and the other methods might prefer it. In HSE06, r²SCAN, TASK and LAK a band edge isn't well defined.", "HSE06": 0.0, "r²SCAN": 0.0, "TASK": 0.0, "LAK": 0.0}], "agreement": {"margin": 0.15, "all methods": {"on_each_member's_sign": {"agree": 0, "disagree": 0, "too_close_to_tell": 3}, "on_each_pair's_order": {"agree": 0, "disagree": 0, "too_close_to_tell": 3}}, "r²SCAN against HSE06": {"on_each_member's_sign": {"agree": 0, "disagree": 0, "too_close_to_tell": 3}, "on_each_pair's_order": {"agree": 0, "disagree": 0, "too_close_to_tell": 3}, "mean_difference": 0.0, "mean_absolute_difference_as_percent_of_the_mean_size": null, "mean_absolute_difference_in_changes_between_members_as_percent_of_their_mean_size": null}, "TASK against HSE06": {"on_each_member's_sign": {"agree": 0, "disagree": 0, "too_close_to_tell": 3}, "on_each_pair's_order": {"agree": 0, "disagree": 0, "too_close_to_tell": 3}, "mean_difference": 0.0, "mean_absolute_difference_as_percent_of_the_mean_size": null, "mean_absolute_difference_in_changes_between_members_as_percent_of_their_mean_size": null}, "LAK against HSE06": {"on_each_member's_sign": {"agree": 0, "disagree": 0, "too_close_to_tell": 3}, "on_each_pair's_order": {"agree": 0, "disagree": 0, "too_close_to_tell": 3}, "mean_difference": 0.0, "mean_absolute_difference_as_percent_of_the_mean_size": null, "mean_absolute_difference_in_changes_between_members_as_percent_of_their_mean_size": null}}}, {"quantity": "the gap between the cell's own filled and empty bands, at the undoped lattice, in eV", "methods_and_checks": ["Plane-wave PAW calculations in VASP 6.6.1 (our patched build) of ordered supercells with the undoped lattice, on r²SCAN's structures (with rVV10 in a layered host), with no spin–orbit coupling. Our own script unfolds their bands onto the host's. It's over the k-points that were run, and counts the dopant's own bands. It's negative where they overlap, and isn't given where the carriers are clearly free or a band is partly filled."], "members": [{"member": "1.56% of the Si sites (7.6×10²⁰ cm⁻³)", "note": "It takes the site Si 2a, beside 4 C (quasi-cubic). Another site or form lies close, and the other methods might prefer it. In HSE06, r²SCAN, TASK and LAK other states lie between the host's edges, so the cell's own gap is narrower.", "HSE06": 0.874, "r²SCAN": 0.496, "TASK": 0.617, "LAK": 0.621}, {"member": "2.78% of the Si sites (1.3×10²¹ cm⁻³)", "note": "It takes the site Si 2a, beside 4 C (quasi-cubic). Another site or form lies close, and the other methods might prefer it. In HSE06, r²SCAN, TASK and LAK other states lie between the host's edges, so the cell's own gap is narrower.", "HSE06": 0.596, "r²SCAN": 0.081, "TASK": 0.181, "LAK": 0.202}, {"member": "6.25% of the Si sites (3.0×10²¹ cm⁻³)", "note": "It takes the site Si 2a, beside 4 C (quasi-cubic). It lowers its site's symmetry to the point group m. Another site or form lies close, and the other methods might prefer it. In HSE06, r²SCAN, TASK and LAK a band edge isn't well defined.", "HSE06": 0.521, "r²SCAN": 0.14, "TASK": 0.298, "LAK": 0.279}], "agreement": {"margin": 0.01, "all methods": {"on_each_member's_sign": {"agree": 3, "disagree": 0}, "on_each_pair's_order": {"agree": 2, "disagree": 1}}, "r²SCAN against HSE06": {"on_each_member's_sign": {"agree": 3, "disagree": 0}, "on_each_pair's_order": {"agree": 2, "disagree": 1}, "mean_difference": -0.425, "mean_absolute_difference_as_percent_of_the_mean_size": 64.0, "mean_absolute_difference_in_changes_between_members_as_percent_of_their_mean_size": 38.8}, "TASK against HSE06": {"on_each_member's_sign": {"agree": 3, "disagree": 0}, "on_each_pair's_order": {"agree": 2, "disagree": 1}, "mean_difference": -0.298, "mean_absolute_difference_as_percent_of_the_mean_size": 45.0, "mean_absolute_difference_in_changes_between_members_as_percent_of_their_mean_size": 54.4}, "LAK against HSE06": {"on_each_member's_sign": {"agree": 3, "disagree": 0}, "on_each_pair's_order": {"agree": 2, "disagree": 1}, "mean_difference": -0.296, "mean_absolute_difference_as_percent_of_the_mean_size": 44.7, "mean_absolute_difference_in_changes_between_members_as_percent_of_their_mean_size": 43.1}}}, {"quantity": "the change in the gap between the host's band edges, at the undoped lattice, in eV", "methods_and_checks": ["Plane-wave PAW calculations in VASP 6.6.1 (our patched build) of ordered supercells with the undoped lattice, on r²SCAN's structures (with rVV10 in a layered host), with no spin–orbit coupling. Our own script unfolds their bands onto the host's. None of these functionals has the carriers' dynamical screening, which narrows a real doped crystal's gap, and only the hybrid has part of their exchange. The gap's narrowing by carriers missed our check: for Si in β-Ga₂O₃ and Zn in GaAs, HSE06 gave only about 12% of that inferred from measurements, and the meta-GGAs about 5%. For 11 isovalent dopants in tetrahedral hosts and In₂O₃, HSE06's change of gap, with the lattice free, always had the measured sign, and a median error of 0.02 eV, or 18% (15 to 34% in the meta-GGAs). It missed our check on the differences between one host's dopants. The array's shape matters. For 147 dopants in two shapes of cell, scaled to one concentration, r²SCAN's change of gap differed by a median of 0.012 eV (28% of it), and for one in ten by over 0.04 eV, or more than its own size. The edges are the host's own, at Γ and at M, and each is the mean of any states that the dopant splits, at one k-point of the cell. Its own states, a split-off one or another valley may lie further into the gap."], "members": [{"member": "1.56% of the Si sites (7.6×10²⁰ cm⁻³)", "note": "It takes the site Si 2a, beside 4 C (quasi-cubic). Another site or form lies close, and the other methods might prefer it. In HSE06, r²SCAN, TASK and LAK other states lie between the host's edges, so the cell's own gap is narrower.", "HSE06": -0.087, "r²SCAN": -0.092, "TASK": -0.109, "LAK": -0.118}, {"member": "2.78% of the Si sites (1.3×10²¹ cm⁻³)", "note": "It takes the site Si 2a, beside 4 C (quasi-cubic). Another site or form lies close, and the other methods might prefer it. In HSE06, r²SCAN, TASK and LAK other states lie between the host's edges, so the cell's own gap is narrower.", "HSE06": -0.053, "r²SCAN": -0.052, "TASK": -0.073, "LAK": -0.074}, {"member": "6.25% of the Si sites (3.0×10²¹ cm⁻³)", "note": "It takes the site Si 2a, beside 4 C (quasi-cubic). It lowers its site's symmetry to the point group m. Another site or form lies close, and the other methods might prefer it. In HSE06, r²SCAN, TASK and LAK a band edge isn't well defined."}], "agreement": {"margin": 0.01, "all methods": {"on_each_member's_sign": {"agree": 2, "disagree": 0}, "on_each_pair's_order": {"agree": 1, "disagree": 0}}, "r²SCAN against HSE06": {"on_each_member's_sign": {"agree": 2, "disagree": 0}, "on_each_pair's_order": {"agree": 1, "disagree": 0}, "mean_difference": -0.002, "mean_absolute_difference_as_percent_of_the_mean_size": 4.3, "mean_absolute_difference_in_changes_between_members_as_percent_of_their_mean_size": 17.6}, "TASK against HSE06": {"on_each_member's_sign": {"agree": 2, "disagree": 0}, "on_each_pair's_order": {"agree": 1, "disagree": 0}, "mean_difference": -0.021, "mean_absolute_difference_as_percent_of_the_mean_size": 30.0, "mean_absolute_difference_in_changes_between_members_as_percent_of_their_mean_size": 5.9}, "LAK against HSE06": {"on_each_member's_sign": {"agree": 2, "disagree": 0}, "on_each_pair's_order": {"agree": 1, "disagree": 0}, "mean_difference": -0.026, "mean_absolute_difference_as_percent_of_the_mean_size": 37.1, "mean_absolute_difference_in_changes_between_members_as_percent_of_their_mean_size": 29.4}}}, {"quantity": "the change in the gap once the lattice is free, in eV", "methods_and_checks": ["Plane-wave PAW calculations in VASP 6.6.1 (our patched build) of ordered supercells with the undoped lattice, on r²SCAN's structures (with rVV10 in a layered host), with no spin–orbit coupling. Our own script unfolds their bands onto the host's. None of these functionals has the carriers' dynamical screening, which narrows a real doped crystal's gap, and only the hybrid has part of their exchange. The gap's narrowing by carriers missed our check: for Si in β-Ga₂O₃ and Zn in GaAs, HSE06 gave only about 12% of that inferred from measurements, and the meta-GGAs about 5%. For 11 isovalent dopants in tetrahedral hosts and In₂O₃, HSE06's change of gap, with the lattice free, always had the measured sign, and a median error of 0.02 eV, or 18% (15 to 34% in the meta-GGAs). It missed our check on the differences between one host's dopants. The array's shape matters. For 147 dopants in two shapes of cell, scaled to one concentration, r²SCAN's change of gap differed by a median of 0.012 eV (28% of it), and for one in ten by over 0.04 eV, or more than its own size. The edges are the host's own, at Γ and at M, and each is the mean of any states that the dopant splits, at one k-point of the cell. Its own states, a split-off one or another valley may lie further into the gap. To that is added the undoped host's change of gap, in r²SCAN, under the strain that would free the doped cell."], "members": [{"member": "1.56% of the Si sites (7.6×10²⁰ cm⁻³)", "note": "It takes the site Si 2a, beside 4 C (quasi-cubic). Another site or form lies close, and the other methods might prefer it. In HSE06, r²SCAN, TASK and LAK other states lie between the host's edges, so the cell's own gap is narrower.", "HSE06": -0.079, "r²SCAN": -0.083, "TASK": -0.1, "LAK": -0.109}, {"member": "2.78% of the Si sites (1.3×10²¹ cm⁻³)", "note": "It takes the site Si 2a, beside 4 C (quasi-cubic). Another site or form lies close, and the other methods might prefer it. In HSE06, r²SCAN, TASK and LAK other states lie between the host's edges, so the cell's own gap is narrower.", "HSE06": -0.049, "r²SCAN": -0.048, "TASK": -0.07, "LAK": -0.071}, {"member": "6.25% of the Si sites (3.0×10²¹ cm⁻³)", "note": "It takes the site Si 2a, beside 4 C (quasi-cubic). It lowers its site's symmetry to the point group m. Another site or form lies close, and the other methods might prefer it. In HSE06, r²SCAN, TASK and LAK a band edge isn't well defined."}], "agreement": {"margin": 0.01, "all methods": {"on_each_member's_sign": {"agree": 2, "disagree": 0}, "on_each_pair's_order": {"agree": 1, "disagree": 0}}, "r²SCAN against HSE06": {"on_each_member's_sign": {"agree": 2, "disagree": 0}, "on_each_pair's_order": {"agree": 1, "disagree": 0}, "mean_difference": -0.0015, "mean_absolute_difference_as_percent_of_the_mean_size": 3.9, "mean_absolute_difference_in_changes_between_members_as_percent_of_their_mean_size": 16.7}, "TASK against HSE06": {"on_each_member's_sign": {"agree": 2, "disagree": 0}, "on_each_pair's_order": {"agree": 1, "disagree": 0}, "mean_difference": -0.021, "mean_absolute_difference_as_percent_of_the_mean_size": 32.8, "mean_absolute_difference_in_changes_between_members_as_percent_of_their_mean_size": 0.0}, "LAK against HSE06": {"on_each_member's_sign": {"agree": 2, "disagree": 0}, "on_each_pair's_order": {"agree": 1, "disagree": 0}, "mean_difference": -0.026, "mean_absolute_difference_as_percent_of_the_mean_size": 40.6, "mean_absolute_difference_in_changes_between_members_as_percent_of_their_mean_size": 26.7}}}, {"quantity": "the lattice's mean linear strain over the dopants' density, in Å³", "methods_and_checks": ["r²SCAN in VASP 6.6.1 (our patched build): the stress of an ordered supercell, relaxed at the undoped lattice, over the host's stiffness. Against measured lattices, for 17 dopants in Si, Ge, diamond, GaAs, GaSb and two oxides, the median error in the strain over the dopants' density was 0.25 Å³, or 9%, with every sign right, which passed our check. In those oxides, Nb's in SrTiO₃ was 1% too large, and Sn's in In₂O₃ 37% too small. It has no layered host."], "members": [{"member": "1.56% of the Si sites (7.6×10²⁰ cm⁻³)", "note": "It takes the site Si 2a, beside 4 C (quasi-cubic). Another site or form lies close, and the other methods might prefer it. In HSE06, r²SCAN, TASK and LAK other states lie between the host's edges, so the cell's own gap is narrower.", "r²SCAN": 3.1}, {"member": "2.78% of the Si sites (1.3×10²¹ cm⁻³)", "note": "It takes the site Si 2a, beside 4 C (quasi-cubic). Another site or form lies close, and the other methods might prefer it. In HSE06, r²SCAN, TASK and LAK other states lie between the host's edges, so the cell's own gap is narrower.", "r²SCAN": 3.05}, {"member": "6.25% of the Si sites (3.0×10²¹ cm⁻³)", "note": "It takes the site Si 2a, beside 4 C (quasi-cubic). It lowers its site's symmetry to the point group m. Another site or form lies close, and the other methods might prefer it. In HSE06, r²SCAN, TASK and LAK a band edge isn't well defined.", "r²SCAN": 2.61}]}]}